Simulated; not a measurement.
{"formula": "Rh2BiSb", "space_group": "P2_1/c", "property": "Mössbauer parameters", "of": {"nucleus": "121Sb"}, "method": {"name": "r²SCAN", "program": "dft", "known_error": "In our tests its isomer shifts missed 16 measured ones by 0.5 mm/s on average, and its quadrupole couplings missed 83 measured ones of various elements, three of them Sb's, by 10% in the median."}, "notes": ["The parameters are for atoms at rest. Velocities are for the γ ray of 37.13 keV. The coupling is eQVzz, for the ground level's tabulated quadrupole moment Q of −543 mb (Stone, IAEA, INDC(NDS)-0833, 2021).", "The isomer shift is against InSb, from the density at the nucleus by a straight line that is fitted to the measured shifts of 16 sites. In our tests that line put InSb itself at +0.47 mm/s, and not at zero. How well it ranks similar crystals hasn't been tested.", "Spin–orbit coupling is left out, which can move the gradients at and beside Bi and Sb. In our tests it moved some heavy elements' by next to nothing, and Bi's in Bi₂Se₃ by over half."], "values": {"sites": {"Sb": {"isomer_shift_mm_per_s": 1.28, "quadrupole_coupling_mm_per_s": -3.52, "Vzz_1e21_V_per_m2": 8.04, "asymmetry": 0.66, "Vzz_axis": "at 46° to its shortest bond (to Rh)"}}}, "structure": {"cell": {"a": 8.092, "b": 6.997, "c": 5.665, "beta": 90.02}, "sites": [["Rh", "4e", 0.1097, 0.2347, 0.0037], ["Rh", "4e", 0.3593, 0.7378, 0.4946], ["Bi", "4e", 0.3746, 0.0878, 0.2644], ["Sb", "4e", 0.1248, 0.5776, 0.2309]], "relaxed_in": "r²SCAN", "starting_structure": "a calculated one from the Alexandria database"}, "ground_state": {"method": "r²SCAN", "program": "dft", "energy_above_hull_meV_per_atom": 2, "magnetic_order": "none"}, "notes_on_the_results": {"notes": ["By Löwdin's projections, Sb's valence shell holds 1.59 s and 3.21 p electrons, of which the p orbital along the axis of Vzz holds 1.03 electrons, and the two across it 1.09 each on average. These counts move charge from anions to cations, so they compare only between sites with like neighbours, and to about 0.03 electron. In our tests an imbalance of under 0.2 electron followed the gradient poorly. In a few test crystals an s electron was worth about −19 mm/s of shift, and a p electron +1."]}, "run_times": {"this_property": ["r²SCAN single point with electric field gradients, 2 runs (16 atoms): 34 s (288 k-points) and 35 s (588 k-points) on 16 vCPUs.", "r²SCAN single point (16 atoms, 288 k-points): 32 s on 16 vCPUs (AMD EPYC).", "Together these used 27 vCPU-minutes."]}}